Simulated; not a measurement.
{"formula": "Zr2WSi2", "space_group": "P4/mbm", "property": "relaxed structure and formation energy", "method": {"name": "r²SCAN", "program": "dft", "known_error": "On alloys and other crystals with few anions or none in our tests, it missed measured formation enthalpies by 0.05 eV per atom and volumes by 1.5% on average. Its competing phases and elements may have used any of our builds. Put on one zero, their energies agreed within 0.13 meV per atom in nine of ten, but about one magnetic run in fifty ended in another state."}, "notes": ["A learned potential took the relaxation's first steps, and DFT finished it. No distortion of lower symmetry was looked for, except any that an order of spins or orbitals brings, so the crystal may be unstable against one.", "The values with spin–orbit coupling rest on a further run, with no atom moved. All the others leave it out.", "The hull is built from a list of measured and predicted phases of these elements, in the same method. Most of those were relaxed by a learned potential and then loosely by DFT, which in a few left the potential's cell as it was.", "In our tests the cohesive energies of 22 transition metals missed by 0.4 eV per atom on average, and a compound carries its elements' errors in proportion.", "The states at the Fermi level are averaged over about 0.1 eV.", "The formation energy is relative to ω-Zr (lower in r²SCAN than its usual form), bcc W and diamond Si.", "Our list of phases has no other structure of this formula, so none was compared."], "values": {"formation_energy_eV_per_atom": -0.773, "energy_above_hull_meV_per_atom": 27, "cohesive_energy_eV_per_atom": 6.51, "band_gap_eV": 0.0, "states_at_fermi_level_per_eV_per_atom": 0.28, "unenhanced_sommerfeld_coefficient_mJ_per_K2_per_mol_of_atoms": 0.67, "density_g_per_cm3": 8.24, "volume_Å3_per_atom": 17.03, "magnetic_order": "none", "formation_energy_with_spin_orbit_eV_per_atom": -0.77, "band_gap_with_spin_orbit_eV": 0.0, "states_at_fermi_level_with_spin_orbit_per_eV_per_atom": 0.24, "dimensions_of_bonding": 3, "is_polar": false, "nearest_neighbours_Å": {"Si–Si": 2.42, "W–Si": 2.64, "Zr–Si": 2.66}, "neighbours": {"Zr": "6 Si (2 at 2.66 and 4 at 2.79 Å), 4 W at 3.12 Å and 5 Zr (1 at 3.31 and 4 at 3.50 Å)", "W": "4 Si at 2.64 Å and 8 Zr at 3.12 Å [distorted cuboctahedron]", "Si": "1 Si at 2.42 Å, 2 W at 2.64 Å and 6 Zr (2 at 2.66 and 4 at 2.79 Å)"}, "shortest_distances_of_other_pairs_Å": {"W–W": 3.79}, "lowest_mixture_of_other_formulas": [{"formula": "ZrWSi", "space_group": "Pnma", "share_of_atoms": 0.6, "formation_energy_eV_per_atom": -0.68, "structure_is_by_analogy": true}, {"formula": "ZrSi", "space_group": "Cmcm", "share_of_atoms": 0.4, "formation_energy_eV_per_atom": -0.98, "structure_is_from": "the Materials Project"}], "energy_above_that_mixture_meV_per_atom": 27}, "structure": {"cell": {"a": 6.699, "c": 3.794}, "sites": [["Zr", "4g", 0.1748, 0.6748, 0], ["W", "2b", 0, 0, 0.5], ["Si", "4h", 0.372, 0.872, 0.5]], "relaxed_in": "r²SCAN", "before_relaxation": {"source": "a calculated one from the Alexandria database", "space_group": "P4/mbm", "cell": {"a": 6.723, "c": 3.8}, "sites": [["Zr", "4g", 0.1745, 0.6745, 0], ["W", "2b", 0, 0, 0.5], ["Si", "4h", 0.3718, 0.8718, 0.5]]}}, "notes_on_the_results": {"notes": ["The relaxed crystal is itself among the listed phases, one from Alexandria.", "No lower state came from starting with parallel or opposed spins.", "Its electrons could fill whole bands, but these overlap the next by at least 0.71 eV."]}, "run_times": {"relaxation_and_ground_state": ["The learned potential PET-MAD, first guess at the structure, which DFT may not use (10 atoms): 10 s on 4 vCPUs (Intel Xeon).", "r²SCAN single point, 10 runs: from 8 s (10 atoms, 48 k-points, spin-polarised) to 21 s (20 atoms, 96 k-points, spin-polarised, light settings) on 4 vCPUs (AMD EPYC), summing to 2.1 min.", "r²SCAN single point, 2 runs (20 atoms, spin-polarised, light settings): 10 s (90 k-points) and 10 s (96 k-points) on 16 vCPUs (AMD EPYC).", "r²SCAN relaxation (10 atoms, 216 k-points, 5 steps): 18 s on 4 vCPUs (AMD EPYC).", "r²SCAN single point with band energies, 2 runs (10 atoms, 252 k-points): 7 s (bands at 148 k-points) and 13 s (bands at 418 k-points) on 16 vCPUs (AMD EPYC).", "r²SCAN single point with band energies, 2 runs (10 atoms, 252 k-points): 13 s (bands at 13 k-points) and 13 s (bands at 10 k-points) on 4 vCPUs (AMD EPYC).", "r²SCAN single point with density of states (10 atoms, 108 k-points, 864-point k-mesh for the density of states): 14 s on 4 vCPUs (AMD EPYC).", "r²SCAN+SOC single point with density of states (10 atoms, 108 k-points, 864-point k-mesh for the density of states): 14 s on 16 vCPUs (AMD EPYC).", "Together these used 27 vCPU-minutes."]}}